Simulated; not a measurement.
{"property": "the formation energy and dipole of a step, from a vicinal face", "crystal": "fcc Cu", "terrace": "(111)", "step": "the B step (close-packed, with a triangular microfacet)", "vicinal_face": "(221)", "PBEsol_sizes_ang": {"terraces' width": 7.29, "step's period": 2.52, "step's height": 2.06}, "series": ["The B step (close-packed, with a triangular microfacet) on Cu(111), by the terraces' width", "The B step (close-packed, with a triangular microfacet) between (111) terraces, on the (221) faces of fcc crystals, by the crystal"], "method": "Plane-wave PAW DFT in VASP 6.6.1, in r²SCAN+rVV10, PBEsol, RPBE and LDA, with the dataset Cu (made for PBE), a cutoff of 400 eV and 0.3 eV of first-order Methfessel–Paxton smearing, from which the energies are extrapolated to none. In rVV10, b is 11.95. PBEsol relaxed the atoms, keeping their symmetry, until no force passed 0.006 eV/Å, with rough real-space projectors and 40 k-points in the whole zone. Each method's energy is a single point on that structure, stretched to the method's own bulk lattice, on 208 k-points in PBEsol and as dense a mesh in the others. Each slab's energy includes a small correction for the truncation of its Ewald sum. The runs have no spin. There is no spin–orbit, zero-point or thermal term. No reconstruction was tried, though some real faces and edges have one.", "definitions": "A vicinal face is a regular staircase of terraces and steps, each one layer high. The step's energy is the face's energy less that of its terraces, for each period or length of step, so it includes the steps' interaction at this spacing. The terraces' part is read from a straight line through the energies of relaxed flat slabs of 4 to 13 layers, whose single points have 1936 k-points, at as many Cu atoms for the area projected on the terrace. That fit, and the mean that gives the terrace's work function, weight the thicker slabs more. The dipole is the fall in the work function from the flat terrace's, times the face's area for each period of step and the vacuum's permittivity, and is positive with its positive end outward. Each slab was cut from the bulk crystal with a centre of inversion, so that its two faces are alike, and no atom is held. Lengths are in Å, and atoms are listed from the outermost in. Neighbours are those within 3.03 Å as cut. An atom's move and the mean change in its distances to them are from the slab as cut. Its d centre is the mean energy of its filled d states, relative to the Fermi level.", "known_errors": "This method missed our check against 13 measured step energies, some of which are free energies at high temperature. r²SCAN+rVV10's median error was 17% (PBEsol 11%, LDA 14%, RPBE 41%), within our mark of 20%, but only 61% of clearly different pairs came in the right order, where we asked for 80%. Its eight values on Cu, Ag, Pt and Pb were all within 20%, and two on TiN(100) within 31%. On Nb(110) it was five times the measured value, whose surface probably held oxygen. Its dipoles were 28% under the measured one on Cu(111), and 76% under on Pt(111). In PBEsol tests, steps' energies on Cu(111), Cu(100), Ru(0001), Mo(110) and Ir(111) stayed within ±1.5% in slabs 16 to 24 Å thick. Al's were up to 17% higher at 18 Å than at 24 Å with a denser k-mesh and wider smearing, and their dipoles were up to 3.5 times as large, or of the other sign. From 24 to 36 Å, four of Al's then stayed within ±3%, though their dipoles still moved by 10 to 28%. One on Ir(110) varied by ±9% from 18 to 30 Å, one on Pb(100) by ±10% from 18 to 24 Å, and one on Pb(111) by ±13% from 18 to 36 Å. On wide terraces of Cu and Ag, a k-mesh 1.7 times as dense each way moved them by 1 to 3%. Relaxing in each method moved those on Cu, Ru, Mo and TiN(100) by at most 0.5%. None of 13 steps found a lower structure when shaken in a cell twice as long.", "step_energy_meV_per_period": {"r²SCAN+rVV10": 314, "PBEsol": 303, "RPBE": 229, "LDA": 327}, "step_energy_meV_per_ang": {"r²SCAN+rVV10": 124.3, "PBEsol": 120.0, "RPBE": 88.0, "LDA": 131.1}, "agreement": "The methods agree on its sign, and their range is 33% of their mean.", "changes_in_PBEsol's_energy_per_period_in_numerical_checks": {"a slab about 13 Å thick in place of 18": "+0 meV (0%)", "a k-mesh about 1.25 times as coarse each way": "+3 meV (1%)", "the two flat slabs of the nearest thicknesses in place of the line through all": "+0 meV (0%)"}, "vicinal_face's_surface_energy_J_per_m2": {"r²SCAN+rVV10": 2.016, "PBEsol": 1.806, "RPBE": 1.234, "LDA": 1.988}, "vicinal_face's_work_function_eV": {"r²SCAN+rVV10": 4.62, "PBEsol": 4.64, "RPBE": 4.32, "LDA": 4.9}, "step_dipole_debye_per_period": {"r²SCAN+rVV10": 0.154, "PBEsol": 0.145, "RPBE": 0.132, "LDA": 0.14}, "change_in_PBEsol's_dipole_on_the_thinner_slab": "-0.009 debye (6%)", "in_PBEsol": {"missing_neighbours_per_period_beyond_the_terraces'": 2.0, "estimate_from_the_terrace's_energy_and_square_roots_of_neighbour_counts_meV_per_period": 415, "fall_in_the_step's_energy_by_relaxation_meV_per_period": 42, "slab": {"face": "(221)", "atoms": {"Cu": 29}, "thickness_in_the_terrace's_layers": 8.7, "cell_ang": [[2.524, 0.0, 0.0], [0.0, 7.572, 0.0], [0.0, 0.0, 28.7]], "upper_face's_atoms_that_lack_neighbours": ["Cu at 0.00 6.70 22.54; 7 neighbours; moved by +0.00 -0.04 -0.13; bonds -1.8%; d centre -2.44 eV", "Cu at 1.26 4.62 22.03; 9 neighbours; moved by +0.00 +0.00 -0.06; bonds -0.8%; d centre -2.60 eV", "Cu at 0.00 2.54 21.49; 9 neighbours; moved by +0.00 +0.01 +0.00; bonds -0.5%; d centre -2.57 eV", "Cu at 1.26 0.47 20.92; 11 neighbours; moved by +0.00 +0.05 +0.02; bonds -0.3%; d centre -2.83 eV"]}}, "terrace's_surface_energy_J_per_m2": {"r²SCAN+rVV10": 1.822, "PBEsol": 1.613, "RPBE": 1.095, "LDA": 1.774}, "terrace's_work_function_eV": {"r²SCAN+rVV10": 4.92, "PBEsol": 4.92, "RPBE": 4.56, "LDA": 5.18}, "bulk_lattices_ang": {"r²SCAN+rVV10": {"a": 3.571}, "PBEsol": {"a": 3.57}, "RPBE": {"a": 3.677}, "LDA": {"a": 3.528}}, "run_times": ["r²SCAN+rVV10 fit of a bulk lattice, in VASP (1 atoms): 269 s on 16 vCPUs (AMD EPYC).", "PBEsol fit of a bulk lattice, in VASP (1 atoms): 50 s on 16 vCPUs (AMD EPYC).", "RPBE fit of a bulk lattice, in VASP (1 atoms): 55 s on 16 vCPUs (AMD EPYC).", "LDA fit of a bulk lattice, in VASP (1 atoms): 34 s on 16 vCPUs (AMD EPYC).", "PBEsol relaxation of a slab, in VASP, 12 runs (4 to 29 atoms): 33 to 548 s each on 16 vCPUs (AMD EPYC, Intel Xeon).", "r²SCAN+rVV10 single point of a slab, in VASP, 11 runs (4 to 29 atoms): 182 to 4,067 s each on 16 vCPUs (AMD EPYC, Intel Xeon).", "PBEsol single point of a slab, in VASP, 13 runs (4 to 29 atoms): 43 to 1,090 s each on 16 vCPUs (AMD EPYC, Intel Xeon).", "RPBE single point of a slab, in VASP, 11 runs (4 to 29 atoms): 32 to 727 s each on 16 vCPUs (AMD EPYC, Intel Xeon).", "LDA single point of a slab, in VASP, 11 runs (4 to 29 atoms): 43 to 1,207 s each on 16 vCPUs (AMD EPYC, Intel Xeon)."]}